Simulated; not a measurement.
{"formula": "LaY3Au2", "space_group": "Pmc2_1", "property": "Mössbauer parameters", "of": {"nucleus": "197Au"}, "method": {"name": "r²SCAN", "program": "dft", "known_error": "Those of linear gold(I) were 11 to 38% too small, and those of square-planar gold(III) up to 1.9 mm/s off, most of all where the measured one is near zero."}, "notes": ["Spin–orbit coupling is left out, which can move the gradients at and beside Au. In our tests it moved some heavy elements' by next to nothing, and Bi's in Bi₂Se₃ by over half.", "The line was fitted to shifts from −1.47 to +2.45 mm/s, so one outside that range may be further off."], "structure": {"cell": {"a": 5.022, "b": 9.059, "c": 7.233}, "sites": [["La", "2a", 0, 0.0787, 0], ["Y", "2a", 0, 0.3374, 0.3617], ["Y", "2b", 0.5, 0.1692, 0.656], ["Y", "2b", 0.5, 0.4288, 0.0196], ["Au", "2a", 0, 0.3523, 0.7583], ["Au", "2b", 0.5, 0.1623, 0.2565]], "relaxed_in": "r²SCAN", "starting_structure": "a calculated one from the Alexandria database"}, "values": {"sites": {"Au1": {"isomer_shift_mm_per_s": null, "quadrupole_splitting_mm_per_s": -2.68, "Vzz_1e21_V_per_m2": -23.7, "asymmetry": 0.64, "Vzz_axis": "along a"}, "Au2": {"isomer_shift_mm_per_s": null, "quadrupole_splitting_mm_per_s": 1.6, "Vzz_1e21_V_per_m2": 14.7, "asymmetry": 0.39, "Vzz_axis": "along c (towards a neighbouring Y)"}}}, "ground_state": {"method": "r²SCAN", "program": "dft", "energy_above_hull_meV_per_atom": 19, "magnetic_order": "none"}, "notes_on_the_results": {"notes": ["The parameters are for atoms at rest. Velocities are for the γ ray of 77.3 keV. The splitting has the sign of eQVzz, for the ground level's tabulated quadrupole moment Q of +547 mb (Stone, IAEA, INDC(NDS)-0833, 2021). A site's number counts its element's sites in the structure's order.", "At Au1 the isomer shift comes out as +6.36 mm/s.", "At Au2 the isomer shift comes out as +6.46 mm/s.", "By Löwdin's projections in the DFT code, Au1's d orbitals hold 9.50 electrons, and dxy + dx²−y² − (dxz + dyz)/2 − dz² is 0.00, with z along the axis of Vzz; Au2's d orbitals hold 9.50 electrons, and dxy + dx²−y² − (dxz + dyz)/2 − dz² is 0.00, with z along the axis of Vzz. These counts move charge from anions to cations, so they compare only between sites with like neighbours, and to about 0.03 electron. A positive imbalance makes Vzz more positive, but uneven p orbitals, which aren't counted, often outweigh it.", "The isomer shift is against a source in Pt, from the density at the nucleus by a straight line that is fitted to the measured shifts of 12 sites. It misses those by nearly a fifth of their range, so the shift isn't given as a value."]}, "run_times": {"this_property": ["r²SCAN single point with electric field gradients (12 atoms, 540 k-points): 4.1 min on 4 vCPUs (Intel Xeon).", "r²SCAN single point with electric field gradients on a coarser k-mesh as a check (12 atoms, 280 k-points): 2.8 min on 4 vCPUs (Intel Xeon).", "r²SCAN single point (12 atoms, 280 k-points): 22 s on 16 vCPUs (AMD EPYC).", "Together these used 33 vCPU-minutes."]}}